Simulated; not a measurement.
{"formula": "InGa3Sb4", "space_group": "P-43m", "property": "surface energy and band edges", "of": {"face": "(2 1 0)", "terminations": ["half a plane of Ga, with Sb at 0.76 Å beneath it as cut", "Sb, with half a plane of Ga at 0.67 Å and Sb at 1.34 Å beneath it as cut"]}, "method": {"name": "r²SCAN+rVV10 on a slab", "program": "dft"}, "notes": ["The cut isn't flat, but goes round some atoms.", "The cut breaks 5.8 Ga–Sb (2.66 Å) and 3.5 In–Sb (2.78 Å) bonds per nm², for the two new faces together.", "The slab's two sides differ, so its energy and stress are their means, and any pair of numbers is in the order of the terminations.", "The slab is bare and stoichiometric. A learned potential (PET-OMat) chose its cut.", "The values leave out spin–orbit coupling.", "The remaining notes are on the crystal's structure and ground state.", "With spin–orbit coupling a gap in r²SCAN+rVV10 is usually too narrow, so it needn't be nearer the real one than the gap without."], "caution": "Some of these results are doubtful; see the notes after them.", "structure": {"cell": {"a": 6.211}, "sites": [["In", "1a", 0, 0, 0], ["Ga", "3c", 0, 0.5, 0.5], ["Sb", "4e", 0.2583, 0.2583, 0.2583]], "relaxed_in": "r²SCAN+rVV10", "starting_structure": "an ordered model of a disordered alloy, made by putting other elements into a structure from the Materials Project or the Crystallography Open Database and relaxing it with the learned potential PET-OMat", "slab": {"atoms": 48, "thickness_A": 16.7, "surface_cell": {"a": 6.21, "b": 13.89, "gamma": 90.0}}}, "values": {"mean_surface_energy_J_per_m2": null, "ionisation_energy_eV": null, "electron_affinity_eV": null}, "ground_state": {"method": "r²SCAN+rVV10", "program": "dft", "energy_above_hull_meV_per_atom": 14, "magnetic_order": "none"}, "notes_on_the_results": {"notes": ["As cut, the slab seems to have an electric field inside, from a polar cut or from charge that passes between its sides, and it wasn't relaxed. Another termination of this face needn't have one. Such a field tilts a slab's levels, and makes its energy depend on its thickness. So its figures are unreliable, and none is given as a value.", "The remaining notes are on the crystal's structure and ground state.", "In r²SCAN+rVV10, a gap as narrow as this crystal's is often half the real one, or less."], "on_the_method": {"known_error": "None applies, since it gives no value."}}, "run_times": {"this_property": ["The learned potential PET-OMat, first guess at the structure, which DFT may not use (8 atoms): 8 s on 4 vCPUs (Intel Xeon).", "The learned potential PET-OMat, screening and relaxations of candidate slabs, 3 runs (at most 128 atoms): from 75 s (1 face) to 5.4 min (9 faces) on 16 vCPUs (AMD EPYC), summing to 8.2 min.", "r²SCAN+rVV10 single point, 17 runs: from 14 s (24 atoms, 25 k-points, cell with vacuum) to 6.7 min (96 atoms, 20 k-points, cell with vacuum) on 16 vCPUs (AMD EPYC), summing to 30 min.", "r²SCAN+rVV10 single point, 6 runs: from 11 s (8 atoms, 150 k-points) to 76 s (8 atoms, 864 k-points) on 4 vCPUs (AMD EPYC), summing to 3.2 min.", "r²SCAN+rVV10 relaxation in a fixed cell, 9 runs (cell with vacuum): from 11 s (24 atoms, 16 k-points, 4 steps) to 6.7 min (96 atoms, 9 k-points, 6 steps) on 16 vCPUs (AMD EPYC), summing to 20 min.", "r²SCAN+rVV10 single point with band energies, 4 runs (cell with vacuum): from 26 s (32 atoms, 25 k-points, bands at 11 k-points) to 8.5 min (96 atoms, 20 k-points, bands at 14 k-points) on 16 vCPUs (AMD EPYC), summing to 16 min.", "r²SCAN+rVV10 single point with band energies, 2 runs (8 atoms, bands at 1 k-point): 5 s (54 k-points) and 6 s (5×5×5 k-mesh) on 4 vCPUs (AMD EPYC).", "HSE06 single point with band energies, 2 runs (8 atoms, 54 k-points, bands at 2 k-points): 25 to 32 s each on 16 vCPUs (AMD EPYC).", "HSE06 single point, 2 runs (24 atoms, cell with vacuum): 8.1 min (9 k-points) and 9.9 min (6 k-points) on 16 vCPUs (AMD EPYC).", "HSE06 single point, 2 runs (64 atoms, 4 k-points, cell with vacuum): 72 min to 2.5 h each on 32 vCPUs.", "Together these used 145 vCPU-hours.", "These runs were for 5 cuts of its faces together."]}}